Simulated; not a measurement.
{"step": "RhH(PF3)4* → RhH(PF3)3* + PF3*", "covered_by": "I*, 8 in the cell, or 5.1 a nm²", "face": "MnP-type RhSi(011)", "about": "Part of a network of reactions for the thermal atomic layer deposition of RhSi on itself. The slab was cut from the crystal at rev-vdW-DF2's lattice (a = 5.570, b = 3.107, c = 6.393 Å), and is 7.0 Å thick, with its lowest 50% of atoms held and Si outermost. In rev-vdW-DF2 it had the lowest surface energy of 38 endings of 9 low-index faces that aren't polar, each in its smallest cell, at chemical potentials midway between those of the film's equilibria with its two neighbouring solids. In rev-vdW-DF2's tests of this slab with Cl, CO and an adatom, a finer k-mesh than the energies' moved an energy of adsorption by up to 0.02 eV (1.2%), and more held layers by 0.05 eV (3.8%), where the percentages are of those energies' mean size. The film is taken to be this form of the crystal, though it may grow in another, or be amorphous.", "method": "Plane-wave PAW DFT in our DFT code. rev-vdW-DF2 made the structures and vibrations, from starts that learned potentials proposed, and r²SCAN+rVV10, optB88-vdW and RPBE are single points on those structures. optB88-vdW is close kin to rev-vdW-DF2, so their agreement shows little. RPBE has no dispersion, so it binds large fragments too weakly, to the slab and to each other. A star marks what is adsorbed. Energies are electronic, with no zero-point energy unless they say so. PET-MAD ran with D3 dispersion. The slab is Rh48Si48, with its lowest 48 atoms held, in a cell of 1.58 nm² by 27.5 Å, with a dipole correction. Its k-mesh is 2×2 shifted for structures and 2×2 shifted for energies, which are extrapolated from a Gaussian smearing of 0.2 eV. Each energy had a search for lower electronic states. rev-vdW-DF2's also tested for a magnet, and the other methods have spin only where it found one. In a bond or a structure the slab's atoms are marked (s) and the layer's (l), and z is from the slab's highest atom under the layer alone. Atoms count as bonded within 1.22 times the sum of their covalent radii plus 0.1 Å, and hollows of different stacking aren't told apart. Wavenumbers are with the slab held still, so by the reduced mass the stretch of a bond to one of its atoms is too low, by up to about half where that atom is much the lighter. The layer is held still too, so the stretch of a heavy atom's bond to one of its light atoms can be several times too low. The layer's copies are spectators, and whatever the equation names is added to them. Every structure has that same count, which stay whole on the slab but are arranged anew, and its energy is taken against the layer alone, as its own search arranged it, which needn't be the lowest way. What is added can squeeze the spectators into the rest of a small cell, which can cost more than on a wide face at this coverage. Only a metal atom that is added, bare or in a complex, may bond to spectators, and not if one of its ligands is their like. Any other bond to one counts as another species, and so as another step. Whether such a layer would form, or last at a process's temperature, isn't tested here. Each reactant and product is at its lowest found, in a cell of its own with the whole layer. But RhH(PF3)4* was sought by landing the free molecule, so a lower form may lie behind a barrier. A path may pass through such a form, and the values still count from the given one.", "the_layer_alone_in_rev-vdW-DF2": {"copies_by_their_bonds": {"I to 2 Rh and 1 Si": 4, "I to 1 Si": 4}}, "search": "The learned potential PET-MAD began 18 scans and 40 guesses with the bonds half made, tried tops in 80 further arrangements of the spectators, and refined the lowest. A further search put DFT's top on the clean face among the spectators. DFT tried only the lowest few paths, and a lower one may exist. Moves between sites, of the spectators too, are taken to be faster than the step.", "known_errors": ["Against 15 barriers of small molecules on Ru, Rh, Ir and NiAl, derived from measurements (three are those of functionals that match molecular beams, one of them RPBE), the mean absolute error was 0.41 eV (46% of the mean size) in rev-vdW-DF2, 0.50 (55%) in r²SCAN+rVV10, 0.35 (39%) in optB88-vdW and 0.16 (18%) in RPBE. On average rev-vdW-DF2 put the 7 from the gas 0.56 eV (77%) too low, the 5 splittings on the surface 0.29 eV (31%) too low and the 3 recombinations 0.28 eV (22%) too high. In rev-vdW-DF2, 29 differences between them of over 0.2 eV (0.87 on average) were 58% off, and 86% had the right sign. So rev-vdW-DF2 missed our pass mark (0.2 eV and 25%, with differences under 50% off and 85% right in sign). RPBE met it. Trends between faces are barely tested. No measured case had a halogen, a precursor or a large ligand, or was on Mo or a silicide.", "In all 26 whole reactions that were checked against tabulated enthalpies (of metal halides, carbonyls and RuO₄), all four methods put the way from the gaseous precursor to the film too far uphill, by a mean 1.6 to 1.9 eV a molecule (47% to 57% of the mean size). Their spread doesn't show this error, and how it's shared among the steps is unknown.", "That check is of clean faces. Among spectators only two values were checked, water's binding among O on Ru and CO's barrier to burning among O on Rh (with 0.44 of a layer, against the measured 0.5), and the mean absolute error was 0.18 eV (20% of the mean size) in rev-vdW-DF2, 0.33 (37%) in r²SCAN+rVV10, 0.18 (21%) in optB88-vdW and 0.27 (30%) in RPBE. These are too few for a pass.", "A lower arrangement may exist. A fragment that is no step's reactant has seldom had such a start.", "Of 161 random states and tops on covered faces, a search twice as long from another seed found one lower by over 0.1 eV for 29 (18%), by 1.12 eV at most, and only a higher one for 25. It found one for 1 of the 2 that had none.", "In 14 random cases with no spin in the narrower cells, VASP's r²SCAN+rVV10 gave the saddles' heights over their two ends within 0.008 eV of this program's on average (1.0% of their mean size), and 0.04 eV at worst."], "outcome": "The top is a saddle that was converged on DFT's forces, with a negative curvature along its mode. DFT relaxations from its two sides gave the structures before and after it. Those could stop at 0.05 eV/Å, so either may be a shelf and no true minimum.", "top_above_the_reactants_eV": {"covered": {"rev-vdW-DF2": 1.09, "r²SCAN+rVV10": 0.98, "optB88-vdW": 0.91, "RPBE": 2.43, "range": "1.52 eV, 112% of their mean size (0.18 eV without RPBE)"}, "clean": {"rev-vdW-DF2": 0.5, "r²SCAN+rVV10": 0.43, "optB88-vdW": 0.48, "RPBE": 1.01}}, "top_above_the_free_molecule_eV": {"covered": {"rev-vdW-DF2": 0.66, "r²SCAN+rVV10": 0.46, "optB88-vdW": 0.27, "RPBE": 2.67, "range": "2.40 eV, 236% of their mean size (0.39 eV without RPBE)", "signs": "agree"}, "clean": {"rev-vdW-DF2": -0.13, "r²SCAN+rVV10": -0.36, "optB88-vdW": -0.38, "RPBE": 1.38}}, "rise_of_the_top_from_the_clean_face_eV": {"rev-vdW-DF2": 0.79, "r²SCAN+rVV10": 0.81, "optB88-vdW": 0.66, "RPBE": 1.29, "range": "0.63 eV, 71% of their mean size (0.15 eV without RPBE)", "signs": "agree"}, "rates": {"about": "By transition-state theory, at kT/h over the highest in free energy of the top and the two sides, with no tunnelling, diffusion or count of equivalent paths. Where two fragments meet, a constant is per site, and is to be multiplied by both coverages. The adsorbate's atoms vibrate harmonically on a rigid slab, with imaginary modes and those under 50 cm⁻¹ raised to that, which understates the entropy of what is loosely bound. They leave out the layer's own vibrations and the entropy of its arrangements. The products apart have no energy here, so no rise to them is counted.", "°C": [200, 300, 400], "forward": {"rev-vdW-DF2_zero_point_change_to_the_top_eV": -0.07, "rev-vdW-DF2_prefactor_over_the_top_at_300_°C_per_s": "2.3e+12", "log10_rate_constant_per_s": {"rev-vdW-DF2": [1.5, 3.4, 4.8], "r²SCAN+rVV10": [2.6, 4.3, 5.6], "optB88-vdW": [3.4, 5.0, 6.1], "RPBE": [-12.8, -8.3, -5.2], "range": [16.2, 13.3, 11.3], "range_without_RPBE": [1.9, 1.6, 1.3]}}, "from_the_gas": {"about": "Of an ideal gas that is trapped at every collision, and then either leaves or takes this step, on 15 sites a nm². It assumes a free way to where the path begins, which may be a ready hole in the layer, so the real chance may be orders of magnitude lower.", "collisions_per_site_and_s_at_10_Pa": [3800.0, 3400.0, 3200.0], "log10_chance_per_collision_if_the_way_in_is_free": {"rev-vdW-DF2": [-12.4, -11.1, -10.1], "r²SCAN+rVV10": [-10.3, -9.3, -8.6], "optB88-vdW": [-8.3, -7.7, -7.2], "RPBE": [-33.8, -28.7, -25.1], "range": [25.5, 21.0, 17.9], "range_without_RPBE": [4.1, 3.4, 2.9]}}}, "in_rev-vdW-DF2": {"apart": {"RhH(PF3)4*": "it lies clear of the slab"}, "along_the_path": {"before": {"eV_against_the_top_on_the_structures_mesh": -0.93, "parting_Rh1–P7_Å": 2.23, "bonded": "it lies clear of the slab"}, "top": {"eV_against_the_top_on_the_structures_mesh": 0.0, "parting_Rh1–P7_Å": 3.17, "bonded": "H to 1 Si"}, "after": {"eV_against_the_top_on_the_structures_mesh": -0.35, "parting_Rh1–P7_Å": 5.33, "bonded": "no bond to the slab; Rh to a spectator's I"}}, "at_the_top": {"bonds_to_the_slab_Å": {"H18–Si(s)": [1.88]}, "own_bonds_Å": {"Rh1–P3": 2.24, "F2–P3": 1.56, "P3–F4": 1.57, "P3–F5": 1.57, "F6–P7": 1.6, "P7–F8": 1.6, "P7–F9": 1.6, "Rh1–P11": 2.2, "F10–P11": 1.57, "P11–F12": 1.57, "P11–F13": 1.57, "Rh1–P15": 2.24, "F14–P15": 1.57, "P15–F16": 1.57, "P15–F17": 1.57, "Rh1–H18": 1.77}, "bader_charge_e": -0.18, "bader_charges_e": {"Rh1": -0.02, "F2": -0.82, "P3": 2.49, "F4": -0.79, "F5": -0.8, "F6": -0.79, "P7": 2.31, "F8": -0.8, "F9": -0.79, "F10": -0.79, "P11": 2.46, "F12": -0.78, "F13": -0.78, "F14": -0.8, "P15": 2.45, "F16": -0.79, "F17": -0.82}, "work_function_eV": {"the_layer_alone": 5.09, "with_it": 5.11}, "wavenumbers_cm-1": "56i 20 24 29 36 40 44 50 51 57 60 65 81 81 86 88 92 95 162 175 180 195 201 209 220 273 281 320 325 330 340 345 351 369 376 443 462 480 500 583 679 759 766 781 806 814 835 840 849 851 861 871 886 1203", "to_the_nearest_spectators_Å": ["F2–I(l) 3.23", "F14–I(l) 3.47", "P7–I(l) 3.51"], "structure_Å": "Rh1 0.00 0.00 3.59; F2 -2.87 0.87 2.26; P3 -2.12 0.72 3.62; F4 -3.21 -0.02 4.47; F5 -2.32 2.15 4.23; F6 0.49 -2.90 5.74; P7 -0.69 -2.90 4.66; F8 -1.83 -2.35 5.65; F9 -1.05 -4.46 4.80; F10 0.67 2.09 5.94; P11 0.27 0.59 5.68; F12 1.38 -0.08 6.57; F13 -0.94 0.50 6.68; F14 3.17 0.49 4.07; P15 2.16 -0.54 3.43; F16 2.68 -1.83 4.16; F17 2.88 -0.74 2.05; H18 -0.23 -0.26 1.85; Si(s) -0.50 -0.12 0.00; I(l) -5.10 3.18 2.56; I(l) 4.32 2.44 1.44; I(l) -3.44 -2.76 2.49"}}, "notes": ["The two faces' tops are bound in unlike ways, so their difference includes a change of path.", "In RPBE the reactant lies above the free molecule at this structure, so barriers and rates from that state mean little there."], "run_times": ["a search for a fragment's layers with the learned potential PET-MAD (116 atoms): 2,621 s on 16 vCPUs (AMD EPYC).", "anneals by molecular dynamics, and relaxations with a learned potential, and not DFT (104 atoms): 110 s on one shared H100.", "relaxations with a learned potential, and not DFT (104 atoms): 1 s on one shared H100.", "rev-vdW-DF2 relaxation of a slab in our DFT code, 5 runs (104 atoms): 108 to 486 s each on 16 vCPUs (AMD EPYC, Intel Xeon).", "rev-vdW-DF2 single point on a slab in our DFT code, with a search for lower electronic states, 4 runs (104 to 122 atoms): 59 to 515 s each on 16 vCPUs (AMD EPYC).", "a search for a fragment's poses with the learned potential PET-MAD (114 atoms): 1,411 s on 16 vCPUs (AMD EPYC).", "a search for a step's saddles with the learned potential PET-MAD, 3 runs (114 to 122 atoms): 1,653 to 2,407 s each on 16 vCPUs (AMD EPYC, Intel Xeon).", "a search for a fragment's poses among spectators with the learned potential PET-MAD (122 atoms): 527 s on 16 vCPUs (AMD EPYC).", "rev-vdW-DF2 search for a saddle and its ends in our DFT code, with the learned potential PET-MAD choosing the steps, 3 runs (122 atoms): 1,578 to 1,921 s each on 16 vCPUs (AMD EPYC).", "r²SCAN+rVV10 single point on a slab in our DFT code, with a search for lower electronic states, 2 runs (104 to 122 atoms): 147 to 1,827 s each on 16 vCPUs (AMD EPYC, Intel Xeon).", "optB88-vdW single point on a slab in our DFT code, with a search for lower electronic states, 2 runs (104 to 122 atoms): 42 to 72 s each on 16 vCPUs (AMD EPYC, Intel Xeon).", "RPBE single point on a slab in our DFT code, with a search for lower electronic states, 2 runs (104 to 122 atoms): 28 to 39 s each on 16 vCPUs (AMD EPYC).", "rev-vdW-DF2 force constants of an adsorbate by finite differences in our DFT code, 3 runs (122 atoms): 792 to 1,065 s each on 16 vCPUs (AMD EPYC)."]}